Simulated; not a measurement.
{"material": "ZrCu₅ on c-BN(110)", "family": "contacts to nitride semiconductors", "design": {"semiconductor": "c-BN", "face": "(110)", "contact": "ZrCu5"}, "name": "ZrCu₅ on c-BN(110)", "semiconductor": "c-BN", "semiconductor_face": "(110)", "contact": "ZrCu5", "contact_structure": "relaxed from COD 1524372", "contact_space_group": "F-43m", "spin": "none, so any magnetic order is left out", "terminating_element": null, "segregated_element": null, "method": "Periodic cells of alternating semiconductor and contact, each with two interfaces and its own orientation of the contact, which takes the strain. The learned potential PET-MAD chose each cell's endings and arrangement. Our DFT code then relaxed all but the semiconductor's middle in r²SCAN (PAW, 480 eV). A barrier joins r²SCAN's Fermi level to the bulk's HSE06 band edges through the electrostatic potential in that middle, with spin–orbit coupling in the valence edge. It and the interface energy are means of the cell's two interfaces. The interface energy is against the bulk semiconductor and the strained contact, whose strain energy is the learned potential's, at the chemical potentials given, which are in the middle of any range that is left free, and against the pure element for any added atoms. That with no reservoir has each cell at the potentials that favour it least, of those that the two crystals allow. A relaxation has settled once its forces are under 0.12 eV/Å and the next step promises under 0.03 eV, or once they are under 0.35 eV/Å and two steps have gained under 0.03 eV.", "check_against_measurements": {"summary": "This method failed its comparison with measurements on such contacts. Against published electron barriers of 13 contacts on GaN and AlN, it was 1.16 eV off (root mean square), though studies of n-type and p-type layers differ by more than that among themselves. Within one study, the difference between two contacts was 1.00 eV off, which is worse than the 0.42 eV of predicting none. AlGaN₂, BN, most compounds and interface energies are unchecked. That comparison came before the search was made to favour stoichiometric faces, and a rerun of most of its cases was still worse than predicting none. The calculated gaps of GaN and AlN are 3.15 and 5.61 eV, against a measured 3.43 (Liu et al., MRS Proceedings) and 6.02 (Physical Review B 82, 075208, 2010). So these values are this method's, and aren't known to be a real contact's.", "properties": {}}, "notes": ["every interface is clean and at 0 K; the search lets the outer 3 to 4 Å of each crystal mix, which for a reactive metal can take up most or all of the contact, as that may be only 11 Å thick", "the search is short and can miss the lowest arrangement, and the barriers have no image lowering or band bending", "the k-mesh is shifted to leave out the zone's centre, so states at a band's very edge aren't sampled; a negative barrier means that the Fermi level lies in the band, and its size is rough", "VASP supplied the band edges' small steps from the k-mesh to the true extrema, and the spin–orbit shift", "in choosing the cells, any more or less N than a stoichiometric face has was priced at whichever end of the semiconductor's range of chemical potentials favours it least"], "electron_barrier_eV": 2.47, "hole_barrier_eV": 3.31, "hse06_band_gap_eV": 5.78, "interface_energy_J_per_m2": 3.48, "interface_energy_with_no_reservoir_J_per_m2": 3.51, "values_are": "means over the cells", "cells_without_a_result": 0, "barrier_standard_error_eV": 0.19, "barrier_standard_error_is": "from the 0.27 eV by which such a contact's cells usually scatter", "chemical_potentials_against_the_elements_eV": {"B": -1.32, "N": -1.32, "Zr": -0.41, "Cu": -0.08}, "cells": [{"contact_face": "(110)", "contact_strains_percent": [5.9, 5.9], "area_angstrom2": 36.9, "formula": "B64Cu28N64Zr6", "electron_barrier_eV": 2.6, "hole_barrier_eV": 3.19, "interface_energy_J_per_m2": 3.47, "k_mesh": [6, 4, 1], "largest_force_eV_per_angstrom": 0.251, "relaxation_settled": true, "thickest_mixed_layer_angstrom": 0.0, "contact_atoms": 34, "contact_atoms_over_3.6_angstrom_from_the_semiconductors": 22, "structure_from_the_learned_potential": {"lattice_angstrom": [[5.11, 0.0, 0.0], [0.0, 7.227, 0.0], [-1.296, 1.821, 34.451]], "species": ["Cu", "Cu", "Zr", "Cu", "Cu", "Cu", "Cu", "Zr", "Cu", "Cu", "N", "N", "N", "N", "B", "B", "B", "B", "N", "N", "N", "B", "B", "N", "B", "B", "N", "N", "N", "N", "B", "B", "B", "B", "N", "N", "B", "B", "N", "N", "B", "B", "B", "N", "B", "B", "N", "N", "B", "N", "N", "N", "N", "N", "B", "B", "B", "B", "N", "N", "N", "N", "B", "B", "B", "B", "N", "N", "N", "N", "B", "B", "B", "B", "N", "N", "N", "N", "B", "B", "B", "B", "N", "N", "N", "N", "B", "B", "B", "B", "N", "N", "N", "N", "B", "B", "B", "B", "B", "B", "N", "N", "B", "B", "N", "N", "N", "B", "N", "B", "B", "B", "N", "N", "B", "B", "B", "B", "N", "N", "N", "N", "N", "B", "B", "B", "B", "N", "N", "N", "B", "B", "B", "B", "N", "N", "N", "N", "Cu", "Cu", "Zr", "Cu", "Cu", "Cu", "Cu", "Zr", "Cu", "Cu", "Cu", "Cu", "Cu", "Cu", "Cu", "Zr", "Cu", "Cu", "Cu", "Cu", "Cu", "Zr", "Cu", "Cu"], "cartesian_positions_angstrom": [[2.582, -0.026, -13.835], [5.09, -0.026, -13.835], [3.837, 2.729, -13.744], [1.271, 4.365, -13.727], [3.836, 5.388, -12.528], [1.28, 1.715, -12.47], [3.834, 0.802, -11.86], [1.281, 6.285, -11.582], [2.538, 3.631, -11.413], [0.023, 3.634, -11.405], [2.535, 6.254, -9.581], [5.115, 2.642, -9.578], [0.02, 6.26, -9.579], [2.558, 2.643, -9.579], [3.834, 5.55, -9.455], [1.276, 5.442, -9.408], [3.836, 1.947, -9.374], [1.282, 1.955, -9.366], [3.832, 4.486, -8.344], [3.834, 0.866, -8.342], [1.281, 0.872, -8.342], [2.552, -0.018, -8.322], [0.009, -0.014, -8.317], [1.28, 4.458, -8.289], [5.109, 3.602, -8.289], [2.559, 3.599, -8.289], [0.007, 6.313, -7.031], [2.556, 6.307, -7.036], [-0.0, 2.695, -7.021], [2.565, 2.697, -7.017], [3.84, 5.419, -7.007], [1.279, 5.401, -6.992], [3.837, 1.795, -6.987], [1.284, 1.8, -6.996], [3.835, 4.509, -5.753], [1.282, 0.89, -5.756], [0.002, -0.006, -5.738], [2.559, -0.012, -5.739], [3.833, 0.887, -5.747], [1.276, 4.505, -5.738], [-0.0, 3.606, -5.729], [2.558, 3.612, -5.729], [3.829, 5.421, -4.46], [2.551, 6.322, -4.472], [1.28, 1.803, -4.461], [1.276, 5.417, -4.456], [-0.002, 6.321, -4.475], [2.555, 2.71, -4.472], [3.832, 1.804, -4.457], [-0.001, 2.706, -4.469], [3.832, 4.517, -3.194], [3.832, 0.903, -3.194], [1.278, 4.517, -3.194], [1.278, 0.903, -3.194], [0.0, 0.0, -3.194], [0.0, 3.613, -3.194], [2.555, 0.0, -3.194], [2.555, 3.613, -3.194], [0.0, 6.323, -1.916], [0.0, 2.71, -1.916], [2.555, 6.323, -1.916], [2.555, 2.71, -1.916], [1.278, 1.807, -1.916], [1.278, 5.42, -1.916], [3.832, 1.807, -1.916], [3.832, 5.42, -1.916], [1.278, 0.903, -0.639], [1.278, 4.517, -0.639], [3.832, 0.903, -0.639], [3.832, 4.517, -0.639], [2.555, 3.613, -0.639], [2.555, 7.227, -0.639], [5.11, 3.613, -0.639], [5.11, 7.227, -0.639], [2.555, 2.71, 0.639], [2.555, 6.323, 0.639], [0.0, 2.71, 0.639], [0.0, 6.323, 0.639], [3.832, 5.42, 0.639], [3.832, 1.807, 0.639], [1.278, 5.42, 0.639], [1.278, 1.807, 0.639], [3.832, 4.517, 1.916], [3.832, 0.903, 1.916], [1.278, 4.517, 1.916], [1.278, 0.903, 1.916], [0.0, 0.0, 1.916], [0.0, 3.613, 1.916], [2.555, 0.0, 1.916], [2.555, 3.613, 1.916], [0.0, 6.323, 3.194], [0.0, 2.71, 3.194], [2.555, 6.323, 3.194], [2.555, 2.71, 3.194], [1.278, 1.807, 3.194], [1.278, 5.42, 3.194], [3.832, 1.807, 3.194], [3.832, 5.42, 3.194], [2.558, -0.0, 4.455], [2.554, 3.612, 4.459], [3.836, 4.511, 4.472], [1.276, 4.515, 4.47], [0.001, -0.003, 4.457], [0.004, 3.611, 4.46], [1.277, 0.9, 4.468], [3.836, 0.903, 4.466], [2.556, 2.695, 5.737], [3.839, 5.413, 5.735], [2.557, 6.307, 5.742], [1.276, 5.415, 5.732], [3.834, 1.797, 5.729], [1.282, 1.796, 5.728], [0.002, 6.31, 5.744], [0.004, 2.694, 5.749], [2.559, 3.598, 6.989], [5.112, -0.012, 6.986], [2.555, -0.006, 6.979], [5.111, 3.609, 7.005], [3.835, 4.506, 7.027], [3.836, 0.883, 7.014], [1.274, 0.888, 7.017], [1.279, 4.502, 7.02], [2.558, 2.649, 8.281], [1.275, 1.797, 8.284], [3.839, 1.792, 8.282], [3.826, 5.404, 8.316], [1.286, 5.397, 8.311], [2.553, 6.29, 8.321], [0.004, 6.278, 8.334], [-0.0, 2.681, 8.343], [2.553, 0.142, 9.353], [5.111, 0.132, 9.369], [2.56, 3.634, 9.403], [5.11, 3.744, 9.456], [3.83, 0.831, 9.571], [1.278, 0.836, 9.572], [1.3, 4.449, 9.571], [3.814, 4.456, 9.576], [1.291, 1.845, 11.392], [3.807, 1.844, 11.397], [2.549, 4.484, 11.577], [5.098, 6.239, 11.844], [2.548, 7.154, 12.457], [5.106, 3.595, 12.517], [2.538, 2.565, 13.711], [5.102, 0.937, 13.734], [3.849, 5.415, 13.824], [1.244, 5.414, 13.823], [5.1, 3.583, 14.883], [2.546, 0.026, 14.863], [5.093, 6.226, 16.066], [1.298, 1.809, 16.06], [3.789, 1.808, 16.06], [2.544, 4.475, 16.066], [2.543, -0.028, 17.196], [5.099, 3.587, 17.243], [2.536, 2.612, 18.371], [3.851, 5.421, 18.38], [1.232, 5.421, 18.379], [5.097, 0.862, 18.372], [5.096, 3.636, 19.576], [2.542, -0.033, 19.557]]}, "structure_relaxed_in_r2scan": {"lattice_angstrom": [[5.11, 0.0, 0.0], [0.0, 7.227, 0.0], [-1.296, 1.773, 34.16]], "species": ["Cu", "Cu", "Zr", "Cu", "Cu", "Cu", "Cu", "Zr", "Cu", "Cu", "N", "N", "N", "N", "B", "B", "B", "B", "N", "N", "N", "B", "B", "N", "B", "B", "N", "N", "N", "N", "B", "B", "B", "B", "N", "N", "B", "B", "N", "N", "B", "B", "B", "N", "B", "B", "N", "N", "B", "N", "N", "N", "N", "N", "B", "B", "B", "B", "N", "N", "N", "N", "B", "B", "B", "B", "N", "N", "N", "N", "B", "B", "B", "B", "N", "N", "N", "N", "B", "B", "B", "B", "N", "N", "N", "N", "B", "B", "B", "B", "N", "N", "N", "N", "B", "B", "B", "B", "B", "B", "N", "N", "B", "B", "N", "N", "N", "B", "N", "B", "B", "B", "N", "N", "B", "B", "B", "B", "N", "N", "N", "N", "N", "B", "B", "B", "B", "N", "N", "N", "B", "B", "B", "B", "N", "N", "N", "N", "Cu", "Cu", "Zr", "Cu", "Cu", "Cu", "Cu", "Zr", "Cu", "Cu", "Cu", "Cu", "Cu", "Cu", "Cu", "Zr", "Cu", "Cu", "Cu", "Cu", "Cu", "Zr", "Cu", "Cu"], "cartesian_positions_angstrom": [[2.585, 0.191, -13.747], [5.086, 0.191, -13.748], [3.835, 2.88, -13.634], [1.28, 4.448, -13.573], [3.834, 5.554, -12.43], [1.28, 1.888, -12.301], [3.837, 0.924, -11.741], [1.28, 6.471, -11.539], [2.52, 3.885, -11.232], [0.041, 3.886, -11.232], [2.535, 6.293, -9.561], [5.107, 2.686, -9.539], [0.02, 6.293, -9.561], [2.557, 2.687, -9.539], [3.833, 5.526, -9.557], [1.277, 5.414, -9.475], [3.832, 1.964, -9.39], [1.277, 1.945, -9.44], [3.832, 4.519, -8.328], [3.834, 0.89, -8.328], [1.276, 0.896, -8.331], [2.547, -0.001, -8.35], [0.008, -0.004, -8.349], [1.278, 4.485, -8.279], [5.104, 3.63, -8.295], [2.56, 3.629, -8.294], [0.0, 6.33, -7.026], [2.556, 6.33, -7.029], [-0.004, 2.712, -7.011], [2.558, 2.711, -7.008], [3.832, 5.431, -7.032], [1.278, 5.427, -7.015], [3.832, 1.816, -7.005], [1.277, 1.815, -7.014], [3.834, 4.519, -5.747], [1.276, 0.907, -5.748], [-0.0, 0.0, -5.752], [2.553, 0.001, -5.754], [3.832, 0.904, -5.749], [1.278, 4.519, -5.741], [0.001, 3.617, -5.74], [2.556, 3.617, -5.739], [3.83, 5.425, -4.471], [2.553, 6.328, -4.472], [1.276, 1.81, -4.467], [1.277, 5.422, -4.468], [-0.0, 6.325, -4.47], [2.556, 2.71, -4.466], [3.832, 1.807, -4.467], [-0.002, 2.711, -4.467], [3.832, 4.517, -3.194], [3.832, 0.903, -3.194], [1.278, 4.517, -3.194], [1.278, 0.903, -3.194], [0.0, 0.0, -3.194], [0.0, 3.613, -3.194], [2.555, 0.0, -3.194], [2.555, 3.613, -3.194], [0.0, 6.323, -1.916], [0.0, 2.71, -1.916], [2.555, 6.323, -1.916], [2.555, 2.71, -1.916], [1.278, 1.807, -1.916], [1.278, 5.42, -1.916], [3.832, 1.807, -1.916], [3.832, 5.42, -1.916], [1.278, 0.903, -0.639], [1.278, 4.517, -0.639], [3.832, 0.903, -0.639], [3.832, 4.517, -0.639], [2.555, 3.613, -0.639], [2.555, 7.227, -0.639], [5.11, 3.613, -0.639], [5.11, 7.227, -0.639], [2.555, 2.71, 0.639], [2.555, 6.323, 0.639], [0.0, 2.71, 0.639], [0.0, 6.323, 0.639], [3.832, 5.42, 0.639], [3.832, 1.807, 0.639], [1.278, 5.42, 0.639], [1.278, 1.807, 0.639], [3.832, 4.517, 1.916], [3.832, 0.903, 1.916], [1.278, 4.517, 1.916], [1.278, 0.903, 1.916], [0.0, 0.0, 1.916], [0.0, 3.613, 1.916], [2.555, 0.0, 1.916], [2.555, 3.613, 1.916], [0.0, 6.323, 3.194], [0.0, 2.71, 3.194], [2.555, 6.323, 3.194], [2.555, 2.71, 3.194], [1.278, 1.807, 3.194], [1.278, 5.42, 3.194], [3.832, 1.807, 3.194], [3.832, 5.42, 3.194], [2.555, 0.007, 4.465], [2.555, 3.618, 4.466], [3.832, 4.523, 4.473], [1.278, 4.521, 4.473], [-0.0, 0.002, 4.466], [-0.001, 3.621, 4.468], [1.275, 0.907, 4.468], [3.835, 0.907, 4.469], [2.554, 2.717, 5.739], [3.83, 5.419, 5.756], [2.554, 6.328, 5.746], [1.279, 5.418, 5.757], [3.831, 1.813, 5.742], [1.278, 1.812, 5.742], [-0.0, 6.319, 5.746], [0.0, 2.713, 5.744], [2.556, 3.618, 7.018], [5.109, 0.001, 7.003], [2.554, 0.009, 7.011], [5.109, 3.618, 7.034], [3.834, 4.52, 7.029], [3.838, 0.902, 7.009], [1.27, 0.902, 7.009], [1.275, 4.518, 7.03], [2.554, 2.676, 8.282], [1.272, 1.82, 8.296], [3.837, 1.82, 8.295], [3.824, 5.418, 8.349], [1.285, 5.417, 8.349], [2.554, 6.317, 8.331], [-0.0, 6.31, 8.332], [-0.0, 2.706, 8.332], [2.555, 0.146, 9.422], [5.11, 0.154, 9.393], [2.557, 3.606, 9.48], [5.11, 3.719, 9.56], [3.834, 0.876, 9.542], [1.276, 0.876, 9.542], [1.298, 4.487, 9.561], [3.813, 4.489, 9.562], [1.304, 2.064, 11.244], [3.78, 2.07, 11.24], [2.543, 4.648, 11.547], [5.091, 6.332, 11.756], [2.541, 7.304, 12.329], [5.099, 3.734, 12.442], [2.542, 2.629, 13.587], [5.095, 1.055, 13.644], [3.844, 5.588, 13.76], [1.236, 5.589, 13.758], [5.094, 3.723, 14.77], [2.539, 0.198, 14.728], [5.095, 6.305, 15.967], [1.295, 1.946, 15.937], [3.784, 1.946, 15.937], [2.538, 4.565, 15.972], [2.539, 0.085, 17.049], [5.094, 3.698, 17.13], [2.539, 2.693, 18.207], [3.85, 5.554, 18.24], [1.228, 5.554, 18.24], [5.094, 0.947, 18.203], [5.094, 3.804, 19.455], [2.539, 0.1, 19.405]]}}, {"contact_face": "(110)", "contact_strains_percent": [5.9, 5.9], "area_angstrom2": 36.9, "formula": "B64Cu28N64Zr6", "electron_barrier_eV": 2.34, "hole_barrier_eV": 3.44, "interface_energy_J_per_m2": 3.48, "k_mesh": [6, 4, 1], "largest_force_eV_per_angstrom": 0.203, "relaxation_settled": true, "thickest_mixed_layer_angstrom": 0.0, "contact_atoms": 34, "contact_atoms_over_3.6_angstrom_from_the_semiconductors": 22, "structure_from_the_learned_potential": {"lattice_angstrom": [[5.11, 0.0, 0.0], [0.0, 7.227, 0.0], [-1.31, -1.794, 34.46]], "species": ["Zr", "Cu", "Cu", "Cu", "Cu", "Cu", "Cu", "Cu", "Cu", "Zr", "N", "N", "N", "N", "B", "B", "B", "B", "N", "N", "N", "B", "B", "N", "B", "B", "N", "N", "N", "N", "B", "B", "B", "B", "N", "N", "B", "N", "B", "B", "B", "N", "N", "N", "N", "B", "N", "B", "B", "B", "N", "N", "N", "N", "B", "B", "B", "B", "N", "N", "N", "N", "B", "B", "B", "B", "N", "N", "N", "N", "B", "B", "B", "B", "N", "N", "N", "N", "B", "B", "B", "B", "N", "N", "N", "N", "B", "B", "B", "B", "N", "N", "N", "N", "B", "B", "B", "B", "B", "B", "N", "B", "B", "N", "N", "N", "B", "B", "N", "B", "N", "N", "N", "B", "B", "B", "B", "B", "N", "N", "N", "N", "B", "B", "B", "N", "B", "N", "N", "N", "B", "B", "B", "B", "N", "N", "N", "N", "Zr", "Cu", "Cu", "Cu", "Cu", "Cu", "Cu", "Cu", "Cu", "Zr", "Cu", "Cu", "Cu", "Cu", "Zr", "Cu", "Cu", "Cu", "Cu", "Cu", "Zr", "Cu", "Cu", "Cu"], "cartesian_positions_angstrom": [[3.847, 6.916, -13.803], [0.002, 2.456, -13.78], [2.579, 2.457, -13.777], [1.284, 5.255, -13.728], [3.842, 4.224, -12.534], [1.288, 0.746, -12.454], [3.849, 1.506, -11.838], [0.018, 6.065, -11.515], [2.557, 6.071, -11.518], [1.284, 3.395, -11.49], [2.525, 2.614, -9.607], [0.031, 2.609, -9.609], [5.107, 6.256, -9.504], [2.558, 6.26, -9.504], [1.278, 5.489, -9.477], [3.832, 1.919, -9.423], [3.832, 5.558, -9.361], [1.278, 1.886, -9.327], [3.829, 4.451, -8.342], [3.831, 0.882, -8.322], [1.275, 4.454, -8.325], [2.561, -0.012, -8.295], [5.103, -0.015, -8.296], [1.277, 0.84, -8.304], [2.55, 3.597, -8.289], [0.001, 3.597, -8.29], [2.554, 2.693, -7.024], [5.114, 2.693, -7.023], [5.103, 6.3, -7.016], [2.558, 6.312, -7.015], [1.283, 5.409, -7.009], [3.834, 1.8, -6.988], [3.825, 5.407, -6.989], [1.28, 1.787, -6.977], [3.825, 4.503, -5.743], [1.275, 4.504, -5.754], [2.55, 3.607, -5.731], [3.835, 0.885, -5.742], [5.111, -0.022, -5.722], [-0.004, 3.609, -5.727], [2.559, -0.013, -5.727], [1.278, 0.883, -5.734], [-0.001, 2.709, -4.467], [2.553, 2.709, -4.473], [5.102, 6.311, -4.459], [1.273, 5.414, -4.462], [2.549, 6.318, -4.467], [3.826, 5.417, -4.453], [3.833, 1.81, -4.456], [1.277, 1.808, -4.451], [3.832, 4.517, -3.194], [3.832, 0.903, -3.194], [1.278, 4.517, -3.194], [1.278, 0.903, -3.194], [0.0, 0.0, -3.194], [0.0, 3.613, -3.194], [2.555, 0.0, -3.194], [2.555, 3.613, -3.194], [0.0, 6.323, -1.916], [0.0, 2.71, -1.916], [2.555, 6.323, -1.916], [2.555, 2.71, -1.916], [1.278, 1.807, -1.916], [1.278, 5.42, -1.916], [3.832, 1.807, -1.916], [3.832, 5.42, -1.916], [1.278, 0.903, -0.639], [1.278, 4.517, -0.639], [3.832, 0.903, -0.639], [3.832, 4.517, -0.639], [2.555, 3.613, -0.639], [2.555, 7.227, -0.639], [5.11, 3.613, -0.639], [5.11, 7.227, -0.639], [2.555, 2.71, 0.639], [2.555, 6.323, 0.639], [0.0, 2.71, 0.639], [0.0, 6.323, 0.639], [3.832, 5.42, 0.639], [3.832, 1.807, 0.639], [1.278, 5.42, 0.639], [1.278, 1.807, 0.639], [3.832, 4.517, 1.916], [3.832, 0.903, 1.916], [1.278, 4.517, 1.916], [1.278, 0.903, 1.916], [0.0, 0.0, 1.916], [0.0, 3.613, 1.916], [2.555, 0.0, 1.916], [2.555, 3.613, 1.916], [0.0, 6.323, 3.194], [0.0, 2.71, 3.194], [2.555, 6.323, 3.194], [2.555, 2.71, 3.194], [1.278, 1.807, 3.194], [1.278, 5.42, 3.194], [3.832, 1.807, 3.194], [3.832, 5.42, 3.194], [-0.002, 3.615, 4.453], [2.554, 3.612, 4.454], [3.83, 4.515, 4.469], [0.001, 0.001, 4.451], [2.552, 0.002, 4.458], [1.273, 0.903, 4.468], [1.276, 4.514, 4.473], [3.832, 0.896, 4.462], [1.276, 5.422, 5.724], [3.827, 5.422, 5.725], [2.549, 2.692, 5.737], [1.274, 1.793, 5.732], [2.548, 6.318, 5.748], [5.107, 6.316, 5.743], [5.109, 2.697, 5.742], [3.832, 1.794, 5.724], [2.557, 3.607, 6.973], [5.112, -0.002, 6.987], [5.113, 3.615, 6.991], [2.554, -0.005, 7.003], [1.274, 0.895, 7.023], [1.281, 4.51, 7.014], [3.834, 4.514, 7.024], [3.835, 0.892, 7.017], [1.284, 5.418, 8.281], [3.827, 5.425, 8.289], [1.273, 1.809, 8.298], [2.558, 2.662, 8.304], [3.843, 1.806, 8.295], [2.553, 6.282, 8.324], [5.112, 2.704, 8.328], [0.003, 6.278, 8.345], [2.559, 3.713, 9.322], [0.0, 0.159, 9.366], [0.005, 3.747, 9.423], [2.555, 0.086, 9.486], [3.835, 0.856, 9.504], [1.274, 0.858, 9.505], [1.314, 4.436, 9.601], [3.804, 4.435, 9.603], [2.553, 5.22, 11.492], [1.29, 0.643, 11.518], [3.822, 0.655, 11.518], [5.088, 3.333, 11.833], [2.546, 2.56, 12.457], [5.103, 6.04, 12.536], [2.539, 7.078, 13.732], [1.255, 4.272, 13.778], [3.832, 4.275, 13.783], [5.103, 1.512, 13.802], [5.1, 6.065, 14.904], [2.544, 2.433, 14.875], [5.093, 3.47, 16.062], [3.781, 0.618, 16.08], [2.542, 5.187, 16.069], [1.303, 0.619, 16.083], [2.541, 2.461, 17.2], [5.096, 6.075, 17.262], [2.536, 7.085, 18.398], [1.222, 4.23, 18.379], [5.094, 1.573, 18.392], [3.856, 4.232, 18.381], [5.094, 6.045, 19.588], [2.539, 2.452, 19.558]]}, "structure_relaxed_in_r2scan": {"lattice_angstrom": [[5.11, 0.0, 0.0], [0.0, 7.227, 0.0], [-1.302, -1.813, 34.31]], "species": ["Zr", "Cu", "Cu", "Cu", "Cu", "Cu", "Cu", "Cu", "Cu", "Zr", "N", "N", "N", "N", "B", "B", "B", "B", "N", "N", "N", "B", "B", "N", "B", "B", "N", "N", "N", "N", "B", "B", "B", "B", "N", "N", "B", "N", "B", "B", "B", "N", "N", "N", "N", "B", "N", "B", "B", "B", "N", "N", "N", "N", "B", "B", "B", "B", "N", "N", "N", "N", "B", "B", "B", "B", "N", "N", "N", "N", "B", "B", "B", "B", "N", "N", "N", "N", "B", "B", "B", "B", "N", "N", "N", "N", "B", "B", "B", "B", "N", "N", "N", "N", "B", "B", "B", "B", "B", "B", "N", "B", "B", "N", "N", "N", "B", "B", "N", "B", "N", "N", "N", "B", "B", "B", "B", "B", "N", "N", "N", "N", "B", "B", "B", "N", "B", "N", "N", "N", "B", "B", "B", "B", "N", "N", "N", "N", "Zr", "Cu", "Cu", "Cu", "Cu", "Cu", "Cu", "Cu", "Cu", "Zr", "Cu", "Cu", "Cu", "Cu", "Zr", "Cu", "Cu", "Cu", "Cu", "Cu", "Zr", "Cu", "Cu", "Cu"], "cartesian_positions_angstrom": [[3.843, 7.0, -13.8], [-0.007, 2.503, -13.747], [2.583, 2.504, -13.746], [1.286, 5.359, -13.688], [3.84, 4.293, -12.479], [1.287, 0.832, -12.383], [3.845, 1.54, -11.805], [0.016, 6.149, -11.493], [2.558, 6.153, -11.495], [1.284, 3.456, -11.483], [2.526, 2.671, -9.586], [0.03, 2.673, -9.587], [5.107, 6.284, -9.489], [2.558, 6.284, -9.49], [1.278, 5.501, -9.528], [3.833, 1.945, -9.473], [3.833, 5.574, -9.39], [1.277, 1.912, -9.376], [3.835, 4.488, -8.328], [3.831, 0.917, -8.33], [1.278, 4.496, -8.308], [2.558, 0.015, -8.326], [5.106, 0.016, -8.327], [1.277, 0.886, -8.304], [2.547, 3.627, -8.32], [0.011, 3.624, -8.316], [2.553, 2.716, -7.023], [5.109, 2.711, -7.019], [5.107, 6.33, -7.015], [2.559, 6.329, -7.014], [1.278, 5.427, -7.023], [3.829, 1.819, -7.022], [3.833, 5.43, -7.009], [1.278, 1.815, -6.999], [3.836, 4.518, -5.746], [1.278, 4.516, -5.747], [2.557, 3.619, -5.746], [3.832, 0.907, -5.752], [5.107, -0.0, -5.746], [0.002, 3.615, -5.744], [2.556, 0.001, -5.745], [1.276, 0.903, -5.741], [-0.0, 2.709, -4.469], [2.555, 2.712, -4.471], [5.112, 6.325, -4.469], [1.278, 5.421, -4.47], [2.554, 6.325, -4.468], [3.833, 5.425, -4.466], [3.831, 1.808, -4.47], [1.278, 1.81, -4.465], [3.832, 4.517, -3.194], [3.832, 0.903, -3.194], [1.278, 4.517, -3.194], [1.278, 0.903, -3.194], [0.0, 0.0, -3.194], [0.0, 3.613, -3.194], [2.555, 0.0, -3.194], [2.555, 3.613, -3.194], [0.0, 6.323, -1.916], [0.0, 2.71, -1.916], [2.555, 6.323, -1.916], [2.555, 2.71, -1.916], [1.278, 1.807, -1.916], [1.278, 5.42, -1.916], [3.832, 1.807, -1.916], [3.832, 5.42, -1.916], [1.278, 0.903, -0.639], [1.278, 4.517, -0.639], [3.832, 0.903, -0.639], [3.832, 4.517, -0.639], [2.555, 3.613, -0.639], [2.555, 7.227, -0.639], [5.11, 3.613, -0.639], [5.11, 7.227, -0.639], [2.555, 2.71, 0.639], [2.555, 6.323, 0.639], [0.0, 2.71, 0.639], [0.0, 6.323, 0.639], [3.832, 5.42, 0.639], [3.832, 1.807, 0.639], [1.278, 5.42, 0.639], [1.278, 1.807, 0.639], [3.832, 4.517, 1.916], [3.832, 0.903, 1.916], [1.278, 4.517, 1.916], [1.278, 0.903, 1.916], [0.0, 0.0, 1.916], [0.0, 3.613, 1.916], [2.555, 0.0, 1.916], [2.555, 3.613, 1.916], [0.0, 6.323, 3.194], [0.0, 2.71, 3.194], [2.555, 6.323, 3.194], [2.555, 2.71, 3.194], [1.278, 1.807, 3.194], [1.278, 5.42, 3.194], [3.832, 1.807, 3.194], [3.832, 5.42, 3.194], [-0.0, 3.616, 4.469], [2.557, 3.616, 4.466], [3.834, 4.52, 4.472], [0.001, 0.002, 4.467], [2.556, 0.0, 4.47], [1.279, 0.903, 4.467], [1.278, 4.517, 4.47], [3.834, 0.903, 4.468], [1.279, 5.424, 5.744], [3.834, 5.422, 5.749], [2.554, 2.71, 5.744], [1.276, 1.804, 5.745], [2.558, 6.323, 5.747], [5.111, 6.325, 5.749], [5.112, 2.713, 5.75], [3.835, 1.809, 5.742], [2.554, 3.621, 7.002], [5.109, 0.009, 7.013], [5.11, 3.622, 7.022], [2.558, 0.005, 7.026], [1.276, 0.906, 7.014], [1.276, 4.52, 7.019], [3.832, 4.517, 7.022], [3.836, 0.911, 7.011], [1.287, 5.426, 8.32], [3.823, 5.429, 8.32], [1.273, 1.82, 8.326], [2.554, 2.69, 8.305], [3.836, 1.82, 8.326], [2.554, 6.298, 8.311], [5.109, 2.722, 8.332], [0.001, 6.288, 8.331], [2.555, 3.718, 9.373], [-0.0, 0.152, 9.391], [-0.0, 3.75, 9.475], [2.555, 0.079, 9.53], [3.836, 0.864, 9.491], [1.274, 0.864, 9.49], [1.307, 4.475, 9.59], [3.802, 4.476, 9.59], [2.548, 5.261, 11.486], [1.28, 0.721, 11.495], [3.82, 0.726, 11.496], [5.094, 3.346, 11.808], [2.545, 2.63, 12.392], [5.102, 6.095, 12.484], [2.544, 7.16, 13.692], [1.25, 4.305, 13.75], [3.838, 4.307, 13.752], [5.101, 1.577, 13.801], [5.099, 6.123, 14.839], [2.545, 2.467, 14.809], [5.097, 3.556, 16.012], [3.774, 0.66, 16.027], [2.544, 5.254, 16.018], [1.314, 0.66, 16.028], [2.543, 2.52, 17.125], [5.098, 6.134, 17.193], [2.543, 7.17, 18.303], [1.217, 4.272, 18.288], [5.097, 1.639, 18.298], [3.868, 4.272, 18.288], [5.097, 6.077, 19.51], [2.543, 2.509, 19.478]]}}], "run_times": ["structure search with the learned potential PET-MAD, 2 runs (162 atoms): 841 to 1,185 s each on 16 vCPUs (AMD EPYC).", "r²SCAN relaxation in our DFT code, 2 runs (162 atoms): 475 to 484 s each on 16 vCPUs (AMD EPYC).", "r²SCAN single point in our DFT code (162 atoms): 523 s on 16 vCPUs (AMD EPYC).", "r²SCAN single point in our DFT code (162 atoms): 253 s on 16 vCPUs (AMD EPYC)."]}